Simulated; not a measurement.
{"formula": "Rb8HBr3Cl4", "space_group": "R-3m", "property": "spin–orbit splittings at the band edges", "method": {"name": "r²SCAN with spin–orbit coupling", "program": "dft", "known_error": "In our tests on 11 semiconductors with no atom heavier than tellurium, r²SCAN's split-off energies were typically 5% under the measured ones (in Carrier and Wei, arXiv:cond-mat/0403409), while its gaps are usually too narrow, and its spin splittings have had only one test against measurement (Sakano et al., arXiv:1205.3005)."}, "notes": ["The bands, and so the gap, were made self-consistent with spin–orbit coupling, with no atom moved.", "The crystal has an inversion, which with time reversal keeps every level twofold, so no band's spins are split.", "Coordinates of k are in the reciprocal axes of the conventional cell.", "The remaining notes are on the crystal's structure and ground state.", "The gap in r²SCAN+rVV10 is typically 20 to 30% too narrow, by our tests."], "structure": {"cell": {"a": 9.377, "c": 22.948}, "sites": [["Rb", "6c", 0, 0, 0.2458], ["Rb", "18h", 0.1608, 0.8392, 0.0844], ["H", "3a", 0, 0, 0], ["Br", "9e", 0.5, 0, 0], ["Cl", "3b", 0, 0, 0.5], ["Cl", "9d", 0.5, 0, 0.5]], "relaxed_in": "r²SCAN+rVV10", "starting_structure": "a calculated one from the Alexandria database"}, "values": {"r²SCAN_gap_without_the_coupling_eV": 3.72, "r²SCAN_gap_with_the_coupling_eV": 3.72, "valence_top_at": "zone-boundary point k = (0.5, 0, 0.5)", "conduction_bottom_at": "Γ", "valence_spin_splitting_meV": 0, "valence_spin_splitting_coefficient_α_eV_Å": 0, "conduction_spin_splitting_meV": 0, "conduction_spin_splitting_coefficient_α_eV_Å": 0}, "ground_state": {"method": "r²SCAN+rVV10", "program": "dft", "energy_above_hull_meV_per_atom": 19, "magnetic_order": "none"}, "notes_on_the_results": {"notes": ["Without the coupling, neither edge is a threefold level that lies clear of the other bands, so no split-off energy is given."]}, "run_times": {"this_property": ["r²SCAN single point, 2 runs (16 atoms): 10 s (16 k-points) and 12 s (4×4×4 k-mesh) on 4 vCPUs (Intel Xeon).", "r²SCAN single point with band energies (16 atoms, 16 k-points, bands at 30 k-points): 12 s on 16 vCPUs (Intel Xeon).", "r²SCAN single point with band energies (16 atoms, 16 k-points, bands at 20 k-points): 24 s on 4 vCPUs (Intel Xeon).", "r²SCAN+SOC single point with band energies (16 atoms, 16 k-points, with a search for the band edges over many further k-points): 13 s on 16 vCPUs (Intel Xeon).", "Together these used 9.7 vCPU-minutes."]}}